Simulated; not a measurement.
{"formula": "Si2Te3S", "space_group": "Cm", "property": "surface energy and band edges", "of": {"face": "(2 0 -1)", "terminations": ["Te, with S at 1.56 Å beneath it as cut", "Te, with Te at 1.38 Å and 2 Si at 1.91 Å beneath it as cut"]}, "method": {"name": "r²SCAN+rVV10 on a slab, with HSE06 for the band edges that are marked so", "program": "dft", "known_error": "In our tests on ten faces, ionisation energies were on average 0.4 eV off in HSE06 and 0.8 in r²SCAN, and up to 1.1 and 1.7 too low (MgO), and seven faces' affinities 0.3 and 0.4 eV off on average, and up to 0.9 and 1.2; the surface energy is untested."}, "notes": ["Layers, chains or molecules can stay where the learned potential left them, with forces under the limit, so the outer atoms' moves are unsure.", "The cut breaks no bond between nearest neighbours.", "The slab's two sides differ, so its energy and stress are their means, and any pair of numbers is in the order of the terminations.", "The slab is bare and stoichiometric. A learned potential (PET-OMat) chose its cut and starting positions, from which r²SCAN+rVV10 relaxed it, with its middle held. A reconstruction may have been missed.", "The values leave out spin–orbit coupling.", "The remaining notes are on the crystal's structure and ground state.", "Without spin–orbit coupling, a narrow gap in r²SCAN+rVV10 of a compound of Sb, Te, Hg or Tl can be too wide as well as too narrow."], "values": {"mean_surface_energy_J_per_m2": 0.14, "ionisation_energy_eV": [5.37, 5.15], "electron_affinity_eV": [4.5, 4.27], "ionisation_energy_hse06_eV": [5.66, 5.43], "electron_affinity_hse06_eV": [4.29, 4.06], "mean_tensile_surface_stress_averaged_over_directions_N_per_m": 0.0, "outer_atoms_move_out_from_slab_middle_A": [{"Te": 0.04}, {"Te": 0.07}]}, "structure": {"cell": {"a": 11.691, "b": 6.172, "c": 6.511, "beta": 122.79}, "sites": [["Si", "4b", 0, 0.2403, 0], ["Te", "2a", 0.1334, 0, 0.366], ["Te", "2a", 0.3617, 0, 0.0793], ["Te", "2a", 0.6264, 0, 0.8926], ["S", "2a", 0.894, 0, 0.717]], "relaxed_in": "r²SCAN+rVV10", "starting_structure": "a calculated one from the Open Quantum Materials Database", "slab": {"atoms": 24, "thickness_A": 21.5, "surface_cell": {"a": 6.17, "b": 6.7, "gamma": 62.6}}}, "ground_state": {"method": "r²SCAN+rVV10", "program": "dft", "energy_above_hull_meV_per_atom": 52, "magnetic_order": "none"}, "run_times": {"this_property": ["The learned potential PET-OMat, first guess at the structure, which DFT may not use (6 atoms): 10 s on 4 vCPUs (AMD EPYC).", "The learned potential PET-OMat, screening and relaxations of candidate slabs, 5 runs (at most 128 atoms): from 44 s (1 face) to 2.9 min (14 faces) on 16 vCPUs (AMD EPYC), summing to 7.7 min.", "r²SCAN+rVV10 single point, 7 runs (cell with vacuum): from 13 s (18 atoms, 25 k-points) to 37 s (42 atoms, 15 k-points) on 16 vCPUs (AMD EPYC), summing to 2.9 min.", "r²SCAN+rVV10 single point, 6 runs: from 18 s (18 atoms, 9 k-points, cell with vacuum) to 24 s (6 atoms, 175 k-points) on 4 vCPUs (AMD EPYC), summing to 2.1 min.", "r²SCAN+rVV10 relaxation in a fixed cell, 2 runs (16 k-points, cell with vacuum, 5 steps): 18 s (18 atoms) and 23 s (24 atoms) on 16 vCPUs (AMD EPYC).", "r²SCAN+rVV10 single point with band energies (24 atoms, 25 k-points, bands at 13 k-points, cell with vacuum): 30 s on 16 vCPUs (AMD EPYC).", "r²SCAN+rVV10 single point with band energies, 2 runs (6 atoms, bands at 1 k-point): 11 s (75 k-points) and 13 s (5×5×5 k-mesh) on 4 vCPUs (AMD EPYC).", "HSE06 single point with band energies (6 atoms, 75 k-points, bands at 3 k-points): 17 s on 16 vCPUs (AMD EPYC).", "HSE06 single point (18 atoms, 9 k-points, cell with vacuum): 29 s on 16 vCPUs (AMD EPYC).", "Together these used 3.5 vCPU-hours.", "These runs were for 5 cuts of its faces together."]}}